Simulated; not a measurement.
{"formula": "Mn3VS6", "space_group": "R3", "property": "relaxed structure and formation energy", "method": {"name": "r²SCAN", "program": "dft", "known_error": "On magnetic metals in our tests, it missed measured formation enthalpies by 0.08 eV per atom and volumes by 2% on average. Its competing phases and elements may have used any of our builds. Put on one zero, their energies agreed within 0.13 meV per atom in nine of ten, but about one magnetic run in fifty ended in another state."}, "notes": ["A learned potential took the relaxation's first steps, and DFT finished it. No distortion of lower symmetry was looked for, except any that an order of spins or orbitals brings, so the crystal may be unstable against one.", "The hull is built from a list of measured and predicted phases of these elements, in the same method. Most of those were relaxed by a learned potential and then loosely by DFT, which in a few left the potential's cell as it was.", "In our tests the cohesive energies of 22 transition metals missed by 0.4 eV per atom on average, and a compound carries its elements' errors in proportion.", "The states at the Fermi level are averaged over about 0.1 eV.", "A label such as Mn1 counts that element's sites, in the structure's order.", "Our list of phases has no other structure of this formula, so none was compared.", "Without a U, r²SCAN can turn an insulating sulfide or selenide with moments into a metal, as r²SCAN did GaV₄S₈ in our tests, though most such metals had no gap in HSE06 either.", "r²SCAN can give a metal moments that are too large, or that the real one lacks, and can choose the wrong order."], "caution": "Some of these results are doubtful; see the notes after them.", "structure": {"cell": {"a": 6.116, "c": 16.507}, "sites": [["Mn", "3a", 0, 0, 0], ["Mn", "3a", 0, 0, 0.1922], ["Mn", "3a", 0, 0, 0.5003], ["V", "3a", 0, 0, 0.6945], ["S", "9b", -0.0019, 0.3107, 0.0941], ["S", "9b", 0.0249, 0.6648, 0.2621]], "relaxed_in": "r²SCAN", "before_relaxation": {"source": "a calculated one from the Alexandria database", "space_group": "R3", "cell": {"a": 5.826, "c": 16.175}, "sites": [["Mn", "3a", 0, 0, 0], ["Mn", "3a", 0, 0, 0.1765], ["Mn", "3a", 0, 0, 0.5034], ["V", "3a", 0, 0, 0.6741], ["S", "9b", 0.0052, 0.3277, 0.0907], ["S", "9b", 0.0056, 0.6701, 0.2547]]}}, "values": {"formation_energy_eV_per_atom": -0.957, "energy_above_hull_meV_per_atom": 43, "cohesive_energy_eV_per_atom": 4.16, "band_gap_eV": 0.0, "states_at_fermi_level_per_eV_per_atom": 0.31, "unenhanced_sommerfeld_coefficient_mJ_per_K2_per_mol_of_atoms": 0.73, "density_g_per_cm3": 3.8, "volume_Å3_per_atom": 17.82, "magnetic_order": "ferromagnetic", "kind_of_order_is_decided_in_this_method": true, "net_moment_μB_per_formula_unit": 14.0, "dimensions_of_bonding": 3, "is_polar": true, "nearest_neighbours_Å": {"V–S": 2.37, "Mn–S": 2.42}, "neighbours": {"Mn1": "6 S (3 at 2.42 and 3 at 2.46 Å) [MnS₆ octahedron, angles 84 to 98°]", "Mn2": "6 S (3 at 2.42 and 3 at 2.50 Å) [MnS₆ octahedron, angles 83 to 99°]", "Mn3": "6 S (3 at 2.43 and 3 at 2.45 Å) [MnS₆ octahedron, angles 83 to 98°]", "V": "6 S (3 at 2.37 and 3 at 2.49 Å) [VS₆ octahedron, angles 82 to 100°]", "S1": "1 V at 2.37 Å and 3 Mn (1 at 2.43, 1 at 2.46 and 1 at 2.50 Å)", "S2": "3 Mn (2 at 2.42 and 1 at 2.45 Å) and 1 V at 2.49 Å"}, "shortest_distances_of_other_pairs_Å": {"Mn–Mn": 3.17, "Mn–V": 3.2}, "lowest_mixture_of_other_formulas": [{"formula": "MnS2", "space_group": "P-3m1", "share_of_atoms": 0.375, "formation_energy_eV_per_atom": -0.782, "structure_is_by_analogy": true}, {"formula": "MnV4S8", "space_group": "P-1", "share_of_atoms": 0.325, "formation_energy_eV_per_atom": -1.138, "structure_is_by_analogy": true}, {"formula": "MnS", "space_group": "F-43m", "share_of_atoms": 0.3, "formation_energy_eV_per_atom": -1.12, "structure_is_from": "the Materials Project"}], "energy_above_that_mixture_meV_per_atom": 43}, "notes_on_the_results": {"notes": ["Through its 6 S, Mn1 shares a face with 1 Mn, edges with 3 V, and corners with 9 Mn (Mn–S–Mn 122 to 133°). Through its 6 S, Mn2 shares a face with 1 Mn, edges with 3 Mn, and corners with 3 Mn (Mn–S–Mn 122°) and 6 V. Through its 6 S, Mn3 shares a face with 1 V, edges with 3 Mn, and corners with 6 Mn (Mn–S–Mn 133°) and 3 V. Through its 6 S, V shares a face with 1 Mn, edges with 3 Mn, and corners with 9 Mn.", "The formation energy is relative to antiferromagnetic δ-Mn (lower in r²SCAN than its usual form), bcc V and orthorhombic S₈.", "The MnS in the mixture lies 45 meV per atom below its usual form, which is in space group Fm-3m (COD 9008675).", "The Mn and V ions lie on a symmetry axis and, by a rough count from the net moment, may have their d level partly filled, and no run started from a Jahn–Teller distortion that alternates from ion to ion. So r²SCAN could have missed a gap that needs such a distortion, or an order of the orbitals or charges."]}, "run_times": {"relaxation_and_ground_state": ["The learned potential PET-OMat, first guess at the structure, which DFT may not use (10 atoms): 9 s on 4 vCPUs (Intel Xeon).", "r²SCAN single point (10 atoms, 4×4×4 k-mesh, spin-polarised): 22 s on 4 vCPUs (AMD EPYC).", "r²SCAN single point, 23 runs (spin-polarised): from 10 s (10 atoms, 320 k-points, light settings) to 30 s (20 atoms, 200 k-points, light settings) on 16 vCPUs (AMD EPYC), summing to 6.2 min.", "r²SCAN relaxation (10 atoms, 320 k-points, spin-polarised, 8 steps): 29 s on 16 vCPUs (AMD EPYC).", "r²SCAN single point, 13 runs (20 atoms, spin-polarised): from 21 s (256 k-points) to 58 s (200 k-points, light settings) on 16 vCPUs (AMD EPYC), summing to 7.4 min.", "r²SCAN relaxation, 2 runs (20 atoms, 108 k-points, spin-polarised, 7 steps): 22 to 56 s each on 16 vCPUs (AMD EPYC).", "r²SCAN single point with band energies, 3 runs (10 atoms, 8×8×8 k-mesh, spin-polarised): from 19 s (bands at 15 k-points) to 31 s (bands at 246 k-points) on 16 vCPUs (AMD EPYC), summing to 71 s.", "Together these used 4.4 vCPU-hours."]}}